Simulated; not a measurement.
{"formula": "C8H7NO4", "space_group": "P2_1/c", "property": "relaxed structure and formation energy", "method": {"name": "r²SCAN+rVV10", "program": "dft", "known_error": "On molecular and organic crystals with hydrogen in our tests, none with a Hubbard U, it put 14 formation energies 0.1 eV per atom below their measured enthalpies, and made volumes 5% too small, on average. Its competing phases and elements may have used any of our builds. Put on one zero, their energies agreed within 0.13 meV per atom in nine of ten, but about one magnetic run in fifty ended in another state."}, "notes": ["The hull is built from a list of measured and predicted phases of these elements, in the same method. Most of those were relaxed by a learned potential and then loosely by DFT, which in a few left the potential's cell as it was.", "The formation energy leaves out zero-point energy, which matters with so much hydrogen.", "The cohesive energy is relative to free atoms, and not to free molecules.", "An organic compound can lie far above the hull and still keep, since its bonds change only over high barriers.", "The groups are judged by their atoms' distances, and leave out bonds to metals.", "A label such as C1 counts that element's sites, in the structure's order.", "The formation energy is relative to graphite, H₂ molecules, O₂ molecules and N₂ molecules.", "Our list of phases has no other structure of this formula, so none was compared.", "In a crystal of molecules, the gap in r²SCAN+rVV10 was typically 35 to 45% narrower than by G₀W₀ in our tests."], "values": {"formation_energy_eV_per_atom": -0.256, "energy_above_hull_meV_per_atom": 386, "cohesive_energy_eV_per_atom": 4.97, "band_gap_eV": 3.1, "gap_is_direct": true, "least_direct_gap_eV": 3.1, "density_g_per_cm3": 1.57, "volume_Å3_per_atom": 9.57, "magnetic_order": "none", "covalent_groups_of_non_metals_per_formula_unit": {"C8H7NO4": 1}, "dimensions_of_bonding": 0, "is_polar": false, "nearest_neighbours_Å": {"C–H": 1.08, "C–O": 1.22, "O–N": 1.23, "C–C": 1.39}, "neighbours": {"C1": "2 O at 1.22 and 1.33 Å (124° apart) and 1 C at 1.48 Å", "C2": "3 C (1 at 1.39, 1 at 1.40 and 1 at 1.48 Å)", "C3, C5, C6 and C8": "1 H at 1.08 Å and 2 C at 1.39 to 1.40 Å (C–C–C 118 to 120°)", "C4": "3 H at 1.09 Å and 1 O at 1.44 Å", "C7": "2 C at 1.39 Å and 1 N at 1.46 Å", "H1, H2, H3, H4, H5, H6 and H7": "1 C at 1.08 to 1.09 Å", "O1": "1 C at 1.22 Å", "O2": "2 C at 1.33 and 1.44 Å (115° apart)", "O3 and O4": "1 N at 1.23 Å", "N": "2 O at 1.23 Å (124° apart) and 1 C at 1.46 Å"}, "lowest_mixture_of_other_formulas": [{"formula": "NH4HCO3", "space_group": "Pccn", "share_of_atoms": 0.5, "formation_energy_eV_per_atom": -0.965, "structure_is_from": "the Materials Project"}, {"formula": "C", "share_of_atoms": 0.35}, {"formula": "H2O", "space_group": "R-3", "share_of_atoms": 0.15, "formation_energy_eV_per_atom": -1.067, "structure_is_from": "the Materials Project"}], "energy_above_that_mixture_meV_per_atom": 386}, "structure": {"cell": {"a": 7.075, "b": 11.642, "c": 9.422, "beta": 99.36}, "sites": [["C", "4e", 0.0007, 0.0956, 0.2384], ["C", "4e", 0.1353, 0.1334, 0.3673], ["C", "4e", 0.1827, 0.249, 0.392], ["C", "4e", 0.1994, 0.6501, 0.4733], ["C", "4e", 0.214, 0.0499, 0.4648], ["C", "4e", 0.3101, 0.2187, 0.0135], ["C", "4e", 0.34, 0.0847, 0.5855], ["C", "4e", 0.391, 0.1991, 0.6115], ["H", "4e", 0.1186, 0.1864, 0.8168], ["H", "4e", 0.1251, 0.597, 0.5419], ["H", "4e", 0.1773, 0.5397, 0.9461], ["H", "4e", 0.2473, 0.7301, 0.5265], ["H", "4e", 0.3196, 0.6026, 0.4436], ["H", "4e", 0.3454, 0.1289, 0.0329], ["H", "4e", 0.4904, 0.223, 0.7066], ["O", "4e", 0.0408, 0.0043, 0.7879], ["O", "4e", 0.0696, 0.6828, 0.3452], ["O", "4e", 0.3785, 0.6029, 0.1643], ["O", "4e", 0.4731, 0.5303, 0.7014], ["N", "4e", 0.4207, 0.5018, 0.1899]], "relaxed_in": "r²SCAN+rVV10", "before_relaxation": {"source": "a measured one from the Crystallography Open Database", "space_group": "P2_1/c", "cell": {"a": 7.494, "b": 11.764, "c": 9.778, "beta": 102.78}, "sites": [["C", "4e", 0.0039, 0.0913, 0.2396], ["C", "4e", 0.1372, 0.129, 0.3678], ["C", "4e", 0.1856, 0.242, 0.3931], ["C", "4e", 0.1909, 0.6477, 0.4713], ["C", "4e", 0.2139, 0.0466, 0.4646], ["C", "4e", 0.3092, 0.2271, 0.0133], ["C", "4e", 0.3372, 0.0802, 0.5837], ["C", "4e", 0.3868, 0.1924, 0.6105], ["H", "4e", 0.1341, 0.2027, 0.8283], ["H", "4e", 0.1341, 0.5979, 0.5269], ["H", "4e", 0.1826, 0.5296, 0.9493], ["H", "4e", 0.2314, 0.7155, 0.5236], ["H", "4e", 0.2939, 0.61, 0.4481], ["H", "4e", 0.3407, 0.151, 0.0291], ["H", "4e", 0.4704, 0.213, 0.6919], ["O", "4e", 0.0411, 0.0058, 0.7839], ["O", "4e", 0.061, 0.677, 0.3447], ["O", "4e", 0.3758, 0.6057, 0.1615], ["O", "4e", 0.4792, 0.524, 0.7062], ["N", "4e", 0.4169, 0.5068, 0.1869]]}}, "measured": ["Measured at an unlisted temperature: a = 7.494 Å, b = 11.764 Å, c = 9.778 Å and β = 102.78° (Jin and Xiao, Acta Crystallographica, Section E, 2005; COD 2205686). The relaxed volume is 8.9% smaller. In the measured cell, the relaxed fractional coordinates put every atom but H within 0.10 Å of its measured place, and every H within 0.27 Å. A measured place of H is often rough, above all where it was found with X-rays, which hardly see H and put it too near the atom that it is bonded to."], "notes_on_the_results": {"notes": ["DFT reaches this structure both by itself and after a learned potential has taken the relaxation's first steps. No distortion of lower symmetry was looked for, except any that an order of spins or orbitals brings, so the crystal may be unstable against one.", "Its volume ends 9% smaller than in the measured structure from which it began. The calculation leaves out thermal and zero-point expansion.", "The strongest bonds, judged by their lengths, form separate C₈H₇O₄N groups, and the shortest contact between those is H–O at 2.20 Å. Between atoms other than H it is C–O at 2.97 Å.", "No moments survive from a start with parallel spins.", "The band gap is direct, at the zone-boundary point k = (0.5, 0, 0). Here k is in the reciprocal axes of the conventional cell."]}, "run_times": {"relaxation_and_ground_state": ["The learned potential PET-MAD, first guess at the structure, which DFT may not use (80 atoms): 29 s on 4 vCPUs (AMD EPYC).", "r²SCAN+rVV10 single point, 2 runs (80 atoms, 12 k-points, spin-polarised): 8 to 24 s each on 16 vCPUs (AMD EPYC).", "r²SCAN+rVV10 relaxation, 5 runs (80 atoms): from 6 s (12 k-points, 2 steps) to 28 s (8 k-points, 10 steps) on 16 vCPUs, summing to 87 s.", "r²SCAN+rVV10 single point with band energies, 3 runs (80 atoms, 12 k-points): from 7 s (bands at 10 k-points) to 18 s (bands at 26 k-points) on 16 vCPUs (AMD EPYC), summing to 40 s.", "Together these used 44 vCPU-minutes."]}}